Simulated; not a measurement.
{"formula": "AgInS2", "space_group": "R-3m", "property": "point defect", "of": {"defect": "Ag vacancy"}, "method": {"name": "HSE06 supercell at one k-point, with the atoms held where r²SCAN left them after a search in PBEsol, and corrected for its size", "program": "VASP 6.6.1, with our DFT code for the band gap and the permittivities, and pydefect 0.10.1 for the correction", "known_error": "This sort of defect wasn't checked systematically, but donors' levels deeper than 0.1 eV were 0.3 eV from measured ones on average, and anion vacancies' 0.5 eV."}, "notes": ["Charges from +1 to −1 were calculated, in a supercell of 48 atoms whose images lie 10.2 Å apart. There, at one mean-value k-point, away from Γ, VASP relaxed eight defect structures with PBEsol, and then, with r²SCAN, the best at each charge that the defect held. A relaxation stops, often at its first step in the second functional, once it is predicted to gain under 4 meV more in the first or 8 meV in the second, and that gain is counted. One that runs out of steps may have up to 50 meV left. The size correction (after Kumagai and Oba) uses a static permittivity of 17 to 28 by axis. Across a direct gap of only 0.43 eV that permittivity may be too large, and so the correction too small.", "A shallow level's depth isn't the hybrid's own, since the model takes its mass and permittivity from the study in r²SCAN.", "The remaining notes are on the crystal's structure and ground state.", "The measured crystal that matches it was made under high pressure, and may be only metastable at normal pressure.", "A real form can lie above another if it is made at high pressure or temperature. DFT can also misrank two forms, as r²SCAN puts rutile above anatase, and hcp Co above bcc.", "r²SCAN puts Cu's and Ag's filled d levels too high, so such a compound's gap is typically 0.6 to 1.1 eV too narrow, and can close."], "caution": "Some of these results are doubtful; see the notes after them.", "values": {"host_band_gap_eV": 0.91, "stable_charges": [0, -1], "transition_levels": [{"charges": "0/-1", "above_valence_band_eV": 0.02, "below_conduction_band_eV": 0.89, "kind": "shallow acceptor"}]}, "structure": {"cell": {"a": 3.787, "c": 19.266}, "sites": [["Ag", "3a", 0, 0, 0], ["In", "3b", 0, 0, 0.5], ["S", "6c", 0, 0, 0.2442]], "relaxed_in": "r²SCAN", "starting_structure": "a calculated one from the Materials Project"}, "ground_state": {"method": "r²SCAN", "program": "our DFT code", "energy_above_hull_meV_per_atom": 44, "magnetic_order": "none"}, "notes_on_the_results": {"notes": ["VASP then ran HSE06 on three of the defect's structures and on the perfect cell, with the atoms held. Those are the states that were stable in r²SCAN or might become so, and the hybrid hasn't tested any other charge. The valence-band top is the perfect cell's highest level, moved by r²SCAN's step from its k-point to the true top, and the gap of 0.9 eV is HSE06's by our DFT code.", "As the Fermi level rises through the gap, the defect's charge goes from 0 to −1. (0/−1) is shallow: no deeper state of its hole was found, and a hydrogen-like model with a calculated band mass of 0.92 free-electron masses binds it by roughly 0.022 eV. No positive state was found to be stable in the gap (though the crossing (+1/−1) lies only 0.08 eV inside the valence band).", "Counting from the valence-band top, the study from r²SCAN's energies, in the same gap, has (0/−1) shallow, about 0.022 eV from the valence-band top by a hydrogen-like model.", "At a charge of −1, its 6 nearest S (at first 2.78 Å away) move about 0.05 Å outwards.", "In HSE06 some of the charge is in a band at a charge of 0, so that state is left out.", "These further numbers aren't settled. A state at a charge of 0 isn't counted, since some of the charge is in a band. If it is counted, then by HSE06's own states, at +1, 0 and −1, (0/−1) lies 0.02 eV above the valence-band top. The energy of so spread a hole depends on the cell. At its one k-point, the perfect crystal's highest filled level lies 0.14 eV below the valence-band top, and the hole gains up to 0.14 eV by exchange with itself.", "The remaining notes are on the crystal's structure and ground state.", "The crystal lies 44 meV per atom above another structure of this formula, a measured one (COD 1509402) in space group I-42d."]}, "run_times": {"this_property": ["Our DFT code, r²SCAN single point (4 atoms, 108 k-points): 2 s on 4 vCPUs (AMD EPYC).", "Our DFT code, HSE06 single point with band energies (4 atoms, 196 k-points, bands at 2 k-points): 20 s on 16 vCPUs (AMD EPYC).", "Our DFT code, HSE06 single point (4 atoms, 196 k-points): 10 s on 16 vCPUs (AMD EPYC).", "Our DFT code, r²SCAN single point with band energies (4 atoms, 256 k-points, bands at 4 k-points): 3 s on 4 vCPUs (AMD EPYC).", "Our DFT code, r²SCAN DFPT Γ-point phonons, permittivity and Born charges with their ground state (4 atoms, 500 k-points, 2,916-point k-mesh for the density and further k-points of its own for the field's response): 32 s on 16 vCPUs (AMD EPYC).", "pydefect, finite-size charge corrections, 9 runs: 2 to 3 s each on 4 vCPUs, summing to 19 s.", "Its runs, timed or not, include those on the perfect crystal, and the semilocal search for the defect's structures."]}}